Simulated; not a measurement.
{"conductor": "MoSi2 (C11b)", "space_group": "I4/mmm (139)", "shape": "a free-standing (110) film", "atoms_in_the_bare_cut's_repeat": "Mo8Si16", "nominal_thickness_nm_at_r²SCAN's_lattice": 1.81, "series": ["The (110) films of MoSi2 (C11b)", "Conductors' bare films of about 1.8 nm in thickness"], "about": "The ballistic conductance counts the channels that are open along the current, with the atoms at rest. It's the most that this perfect periodic structure could pass, with ideal contacts, and isn't a resistivity: a real line conducts far less once it's longer than a mean free path, and roughness can scatter its surface's states most.", "method": "Plane-wave PAW DFT in VASP, in r²SCAN, PBEsol, RPBE and PBEsol+SOC, at 450 eV, with the datasets Si and Mo_pv, about 15 Å of vacuum and no dipole correction. The structure is r²SCAN's, and in PBEsol and RPBE it's scaled evenly to that method's own bulk volume, without being relaxed again. PBEsol+SOC adds spin–orbit coupling to PBEsol's converged potential, without further self-consistency. The self-consistent run, which gives the work function, has a Gaussian smearing of 0.06 eV, and k-points that span 60 Å or more. In its fixed potential we took the bands and their slopes at 571 k-points in r²SCAN, on a mesh that is 2 times as fine near the Fermi level. Our own script then continued each level linearly across its cell of that mesh, found the chemical potential at 300 K, and averaged the number of open channels over the electrons' energies. The bulk's values are calculated likewise, along the same direction. The nominal thickness is that of a layer that holds the conductor's atoms at the bulk's mean volume for an atom. The excess energy is at 0 K, over as much of the bulk crystal as its atoms make. 1 fΩ m² is 10⁻¹⁵ Ω m², and one quantum is 77.5 µS.", "structure_found_by": "It's a flat cut through the crystal. It keeps r²SCAN's bulk lattice along its plane, in the shortest repeat. PBEsol relaxed all its atoms, both as cut and from a shaken start with no symmetry. The shaken one ended no lower, to within 8 meV, so r²SCAN then relaxed the other. Longer repeats and other packings weren't searched, so it needn't be the lowest form, and a real film might reconstruct or break up. r²SCAN's relaxation has 0.1 eV of smearing, and k-points that span 40 Å or more. With those it also tried a start with parallel moments and one with mixed signs. No moment of 0.1 μB stayed that lowers the cell by 3 meV, so the final runs start with no spin.", "tests": "Our sums gave free electrons' exact conductance within 1% in one, two and three dimensions, but they can miscount at a node or a small gap, usually upwards, unless the mesh there is very fine. Several metals' bulk conductances are within about 1% of those that a second code, our DFT code, gave by another method, and CoSi's and CuAl2's within 3%. A finer mesh moved most tested bulks' by at most about 1%. In seven films, of Cu, Ru, Mo, NiAl, MoP, CoSi and NbAs, a cutoff of 600 eV, 5 Å more vacuum, denser k-points or a finer mesh for the bands moved r²SCAN's conductance by at most 1.1%, its excess energy by 0.4% and its work function by 0.03 eV (0.7%). ", "lab_check": "The conductance hasn't been checked against measurements. The work functions missed our check, on 24 clean faces of ten elements, in films of 1.5 nm or more, against Derry, Kern and Worth's recommended values (as arXiv:1902.07811 quotes them). On average r²SCAN's were 0.28 eV (5.9%) off, PBEsol's 0.20 eV (4.2%) and RPBE's 0.41 eV (8.7%), mostly too low, where our mark was 5%. Their changes between faces were 38 to 43% off, against a mark of 35%, though about 89% had the right sign.", "results": {"r²SCAN": {"ballistic_conductance_along": {"[1-1-1]": {"in_quanta_of_2e2_over_h_per_nm_of_width": 6.4, "per_area_of_the_cross_section_per_fOhm_m2": 0.274, "the_bulk's_per_fOhm_m2": 0.135, "over_the_bulk's": 2.02, "quanta_with_the_chemical_potential_shifted_by_eV": {"-0.2": 4.87, "-0.1": 4.4, "+0.1": 6.96, "+0.2": 6.8}, "conductivity_over_the_bulk's_if_all_states_had_one_lifetime": 1.08}, "[1-10]": {"in_quanta_of_2e2_over_h_per_nm_of_width": 6.19, "per_area_of_the_cross_section_per_fOhm_m2": 0.264, "the_bulk's_per_fOhm_m2": 0.113, "over_the_bulk's": 2.35, "quanta_with_the_chemical_potential_shifted_by_eV": {"-0.2": 4.23, "-0.1": 3.58, "+0.1": 8.87, "+0.2": 9.57}, "conductivity_over_the_bulk's_if_all_states_had_one_lifetime": 1.35}}, "density_of_states_at_the_chemical_potential_per_eV_and_atom_of_the_conductor": 0.332, "the_bulk's_density_of_states": 0.0679, "work_function_eV": 4.06, "excess_energy_eV_per_atom": 0.212, "excess_energy_per_nominal_surface_J_m2": 2.3}, "PBEsol": {"lengths_scaled_by": 0.9975, "ballistic_conductance_along": {"[1-1-1]": {"in_quanta_of_2e2_over_h_per_nm_of_width": 7.3, "per_area_of_the_cross_section_per_fOhm_m2": 0.313, "the_bulk's_per_fOhm_m2": 0.156, "over_the_bulk's": 2.01, "quanta_with_the_chemical_potential_shifted_by_eV": {"-0.2": 5.82, "-0.1": 5.08, "+0.1": 7.47, "+0.2": 7.15}, "conductivity_over_the_bulk's_if_all_states_had_one_lifetime": 1.14}, "[1-10]": {"in_quanta_of_2e2_over_h_per_nm_of_width": 7.65, "per_area_of_the_cross_section_per_fOhm_m2": 0.328, "the_bulk's_per_fOhm_m2": 0.122, "over_the_bulk's": 2.7, "quanta_with_the_chemical_potential_shifted_by_eV": {"-0.2": 5.07, "-0.1": 4.38, "+0.1": 9.42, "+0.2": 9.81}, "conductivity_over_the_bulk's_if_all_states_had_one_lifetime": 1.62}}, "density_of_states_at_the_chemical_potential_per_eV_and_atom_of_the_conductor": 0.363, "the_bulk's_density_of_states": 0.0801, "work_function_eV": 4.22, "excess_energy_eV_per_atom": 0.225, "excess_energy_per_nominal_surface_J_m2": 2.45}, "RPBE": {"lengths_scaled_by": 1.0085, "ballistic_conductance_along": {"[1-1-1]": {"in_quanta_of_2e2_over_h_per_nm_of_width": 6.86, "per_area_of_the_cross_section_per_fOhm_m2": 0.291, "the_bulk's_per_fOhm_m2": 0.145, "over_the_bulk's": 2.0, "quanta_with_the_chemical_potential_shifted_by_eV": {"-0.2": 5.71, "-0.1": 4.77, "+0.1": 7.12, "+0.2": 6.99}, "conductivity_over_the_bulk's_if_all_states_had_one_lifetime": 1.12}, "[1-10]": {"in_quanta_of_2e2_over_h_per_nm_of_width": 6.79, "per_area_of_the_cross_section_per_fOhm_m2": 0.288, "the_bulk's_per_fOhm_m2": 0.116, "over_the_bulk's": 2.48, "quanta_with_the_chemical_potential_shifted_by_eV": {"-0.2": 4.98, "-0.1": 3.98, "+0.1": 8.94, "+0.2": 9.39}, "conductivity_over_the_bulk's_if_all_states_had_one_lifetime": 1.48}}, "density_of_states_at_the_chemical_potential_per_eV_and_atom_of_the_conductor": 0.361, "the_bulk's_density_of_states": 0.0802, "work_function_eV": 4.0, "excess_energy_eV_per_atom": 0.19, "excess_energy_per_nominal_surface_J_m2": 2.02}, "PBEsol+SOC": {"lengths_scaled_by": 0.9975, "ballistic_conductance_along": {"[1-1-1]": {"in_quanta_of_2e2_over_h_per_nm_of_width": 6.87, "per_area_of_the_cross_section_per_fOhm_m2": 0.294, "the_bulk's_per_fOhm_m2": 0.155, "over_the_bulk's": 1.9, "quanta_with_the_chemical_potential_shifted_by_eV": {"-0.2": 5.72, "-0.1": 4.81, "+0.1": 7.32, "+0.2": 7.11}, "conductivity_over_the_bulk's_if_all_states_had_one_lifetime": 1.04}, "[1-10]": {"in_quanta_of_2e2_over_h_per_nm_of_width": 6.97, "per_area_of_the_cross_section_per_fOhm_m2": 0.299, "the_bulk's_per_fOhm_m2": 0.121, "over_the_bulk's": 2.47, "quanta_with_the_chemical_potential_shifted_by_eV": {"-0.2": 5.02, "-0.1": 4.05, "+0.1": 9.24, "+0.2": 9.85}, "conductivity_over_the_bulk's_if_all_states_had_one_lifetime": 1.44}}, "density_of_states_at_the_chemical_potential_per_eV_and_atom_of_the_conductor": 0.35, "the_bulk's_density_of_states": 0.08}}, "agreement_on_the_conductance_per_area": {"[1-1-1]": {"range_across_methods_as_percent_of_their_mean": 13, "it_is": "above the bulk's in every method"}, "[1-10]": {"range_across_methods_as_percent_of_their_mean": 22, "it_is": "above the bulk's in every method"}}, "inside_the_film": {"about": "In r²SCAN. The shares of the conductance along [1-1-1] weigh each state by its projections on the atoms' spheres, which favour d orbitals.", "layers": 8, "spacings_of_the_top_layers_in_the_bulk_and_here_A": [[2.265, 2.22], [2.265, 2.272], [2.265, 2.264]], "percent_of_the_conductance_by_layer_from_the_top": [["MoSi2", 33.5], ["MoSi2", 6.5], ["MoSi2", 5.5], ["MoSi2", 4.8], ["MoSi2", 4.8], ["MoSi2", 5.4], ["MoSi2", 6.4], ["MoSi2", 33.0]]}, "structure_in_r²SCAN": {"repeat_A": [[4.5187, 0.0, 0.0], [2.2478, 3.9199, 0.0]], "currents'_directions": {"[1-1-1]": [1.0, 0.0, 0.0], "[1-10]": [0.501, -0.865, 0.0]}, "atoms_A": [["Si", 1.101, 0.638, 7.536], ["Si", 5.665, 3.282, 7.536], ["Mo", 3.383, 1.96, 7.612], ["Si", 4.494, 2.604, 9.767], ["Si", 2.272, 1.316, 9.767], ["Mo", 0.0, 0.0, 9.808], ["Si", 1.12, 0.649, 12.051], ["Si", 5.647, 3.271, 12.051], ["Mo", 3.383, 1.96, 12.057], ["Si", 4.5, 2.607, 14.316], ["Si", 2.266, 1.313, 14.316], ["Mo", 0.0, 0.0, 14.319], ["Si", 1.117, 0.647, 16.584], ["Si", 5.649, 3.273, 16.584], ["Mo", 3.383, 1.96, 16.581], ["Si", 4.503, 2.609, 18.849], ["Si", 2.264, 1.311, 18.849], ["Mo", 0.0, 0.0, 18.843], ["Si", 1.111, 0.644, 21.133], ["Si", 5.655, 3.276, 21.133], ["Mo", 3.383, 1.96, 21.092], ["Si", 4.484, 2.598, 23.364], ["Si", 2.282, 1.322, 23.364], ["Mo", 0.0, 0.0, 23.288]]}, "run_times": ["r²SCAN relaxation of a bulk crystal, in VASP, 2 runs (3 atoms): 66 to 120 s each on 16 vCPUs (AMD EPYC).", "r²SCAN bands of a bulk crystal, in VASP (3 atoms): 1,870 s on 32 vCPUs (AMD EPYC).", "PBEsol relaxation of a bulk crystal, in VASP, 2 runs (3 atoms): 22 to 82 s each on 16 vCPUs (AMD EPYC).", "PBEsol bands of a bulk crystal, in VASP (3 atoms): 636 s on 32 vCPUs (AMD EPYC).", "RPBE relaxation of a bulk crystal, in VASP, 2 runs (3 atoms): 21 to 88 s each on 16 vCPUs (AMD EPYC).", "RPBE bands of a bulk crystal, in VASP (3 atoms): 575 s on 32 vCPUs (AMD EPYC).", "PBEsol bands with spin–orbit coupling of a bulk crystal, in VASP (3 atoms): 6,465 s on 32 vCPUs (AMD EPYC).", "PBEsol relaxation of a film, in VASP, 2 runs (24 atoms): 346 to 821 s each on 32 vCPUs (AMD EPYC).", "r²SCAN relaxation of a film, in VASP (24 atoms): 1,114 s on 32 vCPUs (AMD EPYC).", "r²SCAN single point of a film, in VASP, 2 runs (24 atoms): 940 to 1,636 s each on 32 vCPUs (AMD EPYC, Intel Xeon).", "r²SCAN bands of a film, in VASP (24 atoms): 8,916 s on 32 vCPUs (AMD EPYC).", "r²SCAN single point of a bulk crystal, in VASP (3 atoms): 159 s on 16 vCPUs (Intel Xeon).", "PBEsol bands of a film, in VASP (24 atoms): 1,037 s on 32 vCPUs (AMD EPYC).", "PBEsol single point of a bulk crystal, in VASP (3 atoms): 127 s on 16 vCPUs (AMD EPYC).", "RPBE bands of a film, in VASP (24 atoms): 1,369 s on 32 vCPUs (Intel Xeon).", "RPBE single point of a bulk crystal, in VASP (3 atoms): 90 s on 16 vCPUs (Intel Xeon).", "PBEsol bands with spin–orbit coupling of a film, in VASP (24 atoms): 14,685 s on 32 vCPUs (Intel Xeon)."]}